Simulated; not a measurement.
{"formula": "Ti2MoNi", "space_group": "Fm-3m", "property": "plasma frequency and Fermi velocity", "method": {"name": "r²SCAN", "program": "The DFT code and BoltzTraP2 26.3.1", "known_error": "In our tests on 28 metals, its plasma frequencies missed the measured ones by 13% in the median and were mostly too high, most of all in the magnets Fe and FeSn, at 1.7 and 2.6 times the measured."}, "notes": ["BoltzTraP2 interpolated the bands from 752 irreducible k-points. The sums over the Fermi surface are at 300 K, without spin–orbit coupling. The plasma frequency is Drude's, unscreened. All electrons are taken to have one mean free path λ, which isn't calculated. Correlations that make electrons heavier are left out."], "values": {"plasma_frequency_eV": 3.51, "rms_fermi_velocity_1e5_m_per_s": 3.71, "resistivity_times_mean_free_path_1e-16_ohm_m2": 15.8}, "structure": {"cell": {"a": 6.126}, "sites": [["Ti", "8c", 0.25, 0.25, 0.25], ["Mo", "4a", 0, 0, 0], ["Ni", "4b", 0.5, 0.5, 0.5]], "relaxed_in": "r²SCAN", "starting_structure": "a calculated one from the Open Quantum Materials Database"}, "ground_state": {"method": "r²SCAN", "program": "dft", "energy_above_hull_meV_per_atom": 0, "magnetic_order": "none"}, "notes_on_the_results": {"notes": ["On their own k-mesh, these sums have 0.49 states per eV and atom at the Fermi level."]}, "run_times": {"this_property": ["r²SCAN single point with band energies, 7 runs (4 atoms, 9×9×9 k-mesh): from 6 s (bands at 56 k-points) to 11 s (bands at 752 k-points) on 4 vCPUs (AMD EPYC), summing to 57 s.", "BoltzTraP2, band interpolation and Boltzmann transport, 4 runs (4 atoms, 4 bands): from 7 s (56 irreducible k-points) to 16 s (752 irreducible k-points) on 4 vCPUs (AMD EPYC), summing to 37 s.", "Together these used 6.3 vCPU-minutes."]}}